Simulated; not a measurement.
{"step": "Si2H6* → 2 SiH3*", "covered_by": "CH3CH(CH3)O*, 6 in the cell, or 4.4 a nm²", "face": "C54-TiSi₂(111)", "about": "Part of a network of reactions for the thermal atomic layer deposition of TiSi2 on itself. The slab was cut from the crystal at rev-vdW-DF2's lattice (a = 4.805, b = 8.267, c = 8.541 Å), and is 6.9 Å thick, with its lowest 42% of atoms held and Si outermost. In rev-vdW-DF2 it had the lowest surface energy of 26 endings of 9 low-index faces that aren't polar, each in its smallest cell, at chemical potentials midway between those of the film's equilibria with its two neighbouring solids. In rev-vdW-DF2's tests of this slab with Cl, CO and an adatom, a finer k-mesh than the energies' moved an energy of adsorption by up to 0.01 eV (1.1%), a wider cell (where the site was the same) by 0.006 eV (0.5%), and more held layers by 0.04 eV (3.5%), where the percentages are of those energies' mean size. The film is taken to be this form of the crystal, though it may grow in another, or be amorphous.", "method": "Plane-wave PAW DFT in our DFT code. rev-vdW-DF2 made the structures and vibrations, from starts that learned potentials proposed, and r²SCAN+rVV10, optB88-vdW and RPBE are single points on those structures. optB88-vdW is close kin to rev-vdW-DF2, so their agreement shows little. RPBE has no dispersion, so it binds large fragments too weakly, to the slab and to each other. A star marks what is adsorbed. Energies are electronic, with no zero-point energy unless they say so. PET-MAD ran with D3 dispersion. The slab is Ti24Si48, with its lowest 30 atoms held, in a cell of 1.36 nm² by 25 Å, with a dipole correction. Its k-mesh is 2×2 shifted for structures and 3×3 for energies, which are extrapolated from a Gaussian smearing of 0.2 eV. Each energy had a search for lower electronic states. rev-vdW-DF2's also tested for a magnet, and the other methods have spin only where it found one. In a bond or a structure the slab's atoms are marked (s) and the layer's (l), and z is from the slab's highest atom under the layer alone. Atoms count as bonded within 1.22 times the sum of their covalent radii plus 0.1 Å, and hollows of different stacking aren't told apart. Wavenumbers are with the slab held still, so by the reduced mass the stretch of a bond to one of its atoms is too low, by up to about half where that atom is much the lighter. The layer is held still too, so the stretch of a heavy atom's bond to one of its light atoms can be several times too low. The layer's copies are spectators, and whatever the equation names is added to them. Every structure has that same count, which stay whole on the slab but are arranged anew, and its energy is taken against the layer alone, as its own search arranged it, which needn't be the lowest way. What is added can squeeze the spectators into the rest of a small cell, which can cost more than on a wide face at this coverage. Only a metal atom that is added, bare or in a complex, may bond to spectators, and not if one of its ligands is their like. Any other bond to one counts as another species, and so as another step. Whether such a layer would form, or last at a process's temperature, isn't tested here. Each reactant and product is at its lowest found, in a cell of its own with the whole layer. But Si2H6* was sought by landing the free molecule, so a lower form may lie behind a barrier. A path may pass through such a form, and the values still count from the given one.", "the_layer_alone_in_rev-vdW-DF2": {"copies_by_their_bonds": {"O to 1 Si": 3, "O to 1 Si and 1 Ti": 3}, "it_rebuilds_the_face": "It moves atoms of the slab by up to about 1.1 Å."}, "search": "The learned potential PET-MAD began 18 scans and 40 guesses with the bonds half made, tried tops in 80 further arrangements of the spectators, and refined the lowest. DFT tried 2 of its lowest paths, and a lower one may exist. Moves between sites, of the spectators too, are taken to be faster than the step.", "known_errors": ["Against 15 barriers of small molecules on Ru, Rh, Ir and NiAl, derived from measurements (three are those of functionals that match molecular beams, one of them RPBE), the mean absolute error was 0.41 eV (46% of the mean size) in rev-vdW-DF2, 0.50 (55%) in r²SCAN+rVV10, 0.35 (39%) in optB88-vdW and 0.16 (18%) in RPBE. On average rev-vdW-DF2 put the 7 from the gas 0.56 eV (77%) too low, the 5 splittings on the surface 0.29 eV (31%) too low and the 3 recombinations 0.28 eV (22%) too high. In rev-vdW-DF2, 29 differences between them of over 0.2 eV (0.87 on average) were 58% off, and 86% had the right sign. So rev-vdW-DF2 missed our pass mark (0.2 eV and 25%, with differences under 50% off and 85% right in sign). RPBE met it. Trends between faces are barely tested. No measured case had a halogen, a precursor or a large ligand, or was on Mo or a silicide.", "That check is of clean faces. Among spectators only two values were checked, water's binding among O on Ru and CO's barrier to burning among O on Rh (with 0.44 of a layer, against the measured 0.5), and the mean absolute error was 0.18 eV (20% of the mean size) in rev-vdW-DF2, 0.33 (37%) in r²SCAN+rVV10, 0.18 (21%) in optB88-vdW and 0.27 (30%) in RPBE. These are too few for a pass.", "A lower arrangement may exist. A fragment that is no step's reactant has seldom had such a start.", "Of 161 random states and tops on covered faces, a search twice as long from another seed found one lower by over 0.1 eV for 29 (18%), by 1.12 eV at most, and only a higher one for 25. It found one for 1 of the 2 that had none.", "In 14 random cases with no spin in the narrower cells, VASP's r²SCAN+rVV10 gave the saddles' heights over their two ends within 0.008 eV of this program's on average (1.0% of their mean size), and 0.04 eV at worst."], "outcome": "On the lowest proposed path DFT couldn't converge this step's saddle, so the barrier is only an estimate, which may be too high or too low. The top is no stationary point: DFT relaxed it with its reacting coordinates held where PET-MAD's path was highest, and with springs on any other bond within the adsorbate that was about to part. ", "reaction_energy_eV": {"covered": {"rev-vdW-DF2": 0.76, "r²SCAN+rVV10": 0.7, "optB88-vdW": 0.96, "RPBE": 1.98, "range": "1.28 eV, 116% of their mean size (0.26 eV without RPBE)", "signs": "agree"}, "clean": {"rev-vdW-DF2": -0.34, "r²SCAN+rVV10": -0.37, "optB88-vdW": -0.3, "RPBE": -0.29}}, "in_rev-vdW-DF2": {"apart": {"Si2H6*": "it lies clear of the slab", "SiH3*": "Si to 1 Si and 1 Ti; H to 1 Ti"}, "at_the_top": {"bonds_to_the_slab_Å": {"Si1–Si(s)": [2.42, 2.62], "Si1–Ti(s)": [2.62], "H4–Ti(s)": [1.83], "Si5–Si(s)": [2.36, 2.51], "Si5–Ti(s)": [2.49, 2.66], "H6–Ti(s)": [1.8], "H7–Ti(s)": [1.89]}, "own_bonds_Å": {"Si1–H2": 1.51, "Si1–H3": 1.52, "Si1–H4": 1.68, "Si5–H6": 1.77, "Si5–H7": 1.62, "Si5–H8": 1.49}, "bader_charge_e": -0.89, "bader_charges_e": {"Si1": 1.55, "H2": -0.63, "H3": -0.64, "H4": -0.58, "Si5": 1.13, "H6": -0.48, "H7": -0.61, "H8": -0.62}, "work_function_eV": {"the_layer_alone": 3.34, "with_it": 3.29}, "wavenumbers_cm-1": "88i 163 210 240 287 314 331 493 515 546 573 583 659 677 802 979 1075 1299 1423 1506 1558 1990 2045 2153", "to_the_nearest_spectators_Å": ["Si1–H(l) 2.31", "Si5–O(l) 2.95", "Si5–H(l) 2.97"], "structure_Å": "Si1 0.00 0.00 0.72; H2 -1.34 0.22 1.37; H3 0.87 -0.14 1.95; H4 -0.38 -1.54 0.16; Si5 -1.07 2.80 0.01; H6 -2.74 2.23 0.13; H7 0.37 3.40 -0.43; H8 -0.87 2.87 1.48; Ti(s) 0.18 -1.26 -1.57; Si(s) -0.96 0.99 -1.51; Si(s) 1.79 0.87 -0.66; Ti(s) 0.08 3.43 -2.30; Ti(s) -2.94 2.62 -1.62; Si(s) -1.87 5.06 -0.72; H(l) -0.31 -1.82 2.10; O(l) -0.75 5.70 0.44; H(l) -2.78 1.59 2.12"}}, "notes": ["On the clean face's lowest proposed path DFT found no saddle, as it only falls towards the products, so there is no top to compare.", "Si2H6* is bound differently on the clean face (Si to 1 Si and 1 Ti; H to 1 Si and 1 Ti), so the two faces' values are of unlike states.", "In RPBE the reactant lies above the free molecule at this structure, so barriers and rates from that state mean little there."], "doubts": ["Some of these results are doubtful; see the notes after them."], "notes_on_the_results": {"doubts": ["Si2H6*, with the layer, moves an atom of the slab by about 1.09 Å, so it doesn't simply lie on the face as that was cut.", "In rev-vdW-DF2 2 of 6 starts of Si2H6* didn't stay as they were. The lowest of those became SiH2SiH2* + 2 H*, 0.62 eV above the given state, which may be short-lived.", "In rev-vdW-DF2 2 of 5 starts of Si2H6* on the clean face didn't stay as they were. The lowest of those became SiH3SiH2* + H*, 0.02 eV below the given state, which may be short-lived.", "SiH3*, with the layer, moves an atom of the slab by about 1.16 Å, so it doesn't simply lie on the face as that was cut.", "In rev-vdW-DF2 1 of 5 starts of SiH3* didn't stay as they were. The lowest of those became SiH2* + H*, 0.58 eV below the given state, which may be short-lived.", "The top, with the layer, moves an atom of the slab by about 1.17 Å, so it doesn't simply lie on the face as that was cut."]}, "run_times": ["a search for a fragment's layers with the learned potential PET-MAD (204 atoms): 7,792 s on 16 vCPUs (AMD EPYC).", "anneals by molecular dynamics, and relaxations with a learned potential, and not DFT (138 atoms): 134 s on one shared H100.", "relaxations with a learned potential, and not DFT (138 atoms): 3 s on one shared H100.", "rev-vdW-DF2 relaxation of a slab in our DFT code, 5 runs (138 atoms): 156 to 337 s each on 16 vCPUs (AMD EPYC).", "rev-vdW-DF2 single point on a slab in our DFT code, with a search for lower electronic states, 3 runs (138 to 146 atoms): 53 to 665 s each on 16 vCPUs (AMD EPYC, Intel Xeon).", "a search for a fragment's poses with the learned potential PET-MAD (80 atoms): 400 s on 16 vCPUs (AMD EPYC).", "a search for a step's saddles with the learned potential PET-MAD, 2 runs (80 to 146 atoms): 1,278 to 3,441 s each on 16 vCPUs (AMD EPYC, Intel Xeon).", "a search for a fragment's poses among spectators with the learned potential PET-MAD (146 atoms): 2,136 s on 16 vCPUs (AMD EPYC).", "rev-vdW-DF2 search for a saddle and its ends in our DFT code, with the learned potential PET-MAD choosing the steps (146 atoms): 1,865 s on 16 vCPUs (Intel Xeon).", "r²SCAN+rVV10 single point on a slab in our DFT code, with a search for lower electronic states, 2 runs (138 to 146 atoms): 152 to 217 s each on 16 vCPUs (AMD EPYC).", "optB88-vdW single point on a slab in our DFT code, with a search for lower electronic states, 2 runs (138 to 146 atoms): 57 to 77 s each on 16 vCPUs (AMD EPYC).", "RPBE single point on a slab in our DFT code, with a search for lower electronic states, 2 runs (138 to 146 atoms): 62 s each on 16 vCPUs (AMD EPYC, Intel Xeon).", "rev-vdW-DF2 force constants of an adsorbate by finite differences in our DFT code, 2 runs (146 atoms): 446 to 1,158 s each on 16 vCPUs (Intel Xeon)."]}